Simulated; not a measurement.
{"material": "amorphous SiO₂/largely crystalline HfO₂ with an oxide layer of 50% Al and 50% Ho, at 10.9×10¹⁴ cations/cm²", "family": "thinner and thicker dipole layers between amorphous silica and largely crystalline hafnia", "design": {"dopant": "Al", "codopant": "Ho", "share": 50, "cations": 12}, "added_cations_1e14_per_cm2": {"Al": 5.44, "Ho": 5.44}, "method": "Learned potentials made this structure. NEP89 quenched the two films, and PET-MAD relaxed them, and then, with every mass set to 25 u, melted the middle of the stack at 5000 K, held it at 3200 K for 4.5 ps, cooled it to 1400 K in 9 ps and then to 100 K, and relaxed it. r²SCAN in our DFT code at 500 eV (PAW, Γ point, dipole correction) then relaxed it for up to 12 steps, towards 0.12 eV/Å. Atoms tagged 0 stayed where the potentials put them, and those tagged 2 moved as one body. The undoped stacks' and crystalline oxides' values were calculated beforehand in our DFT code, with the same PAW files. A threshold shift is the vacuum step of a blank, which is the same stack with a layer of HfO₂, less this stack's. The learned potential is poor for open 4f shells, so it melted Y in place of Ho, and only the DFT relaxation tells the two apart. There Ho is trivalent, with its 4f electrons held in the core, so their levels are left out of the gap. The blank's layer has as many cations as this one. What HSE06 adds to the blank is taken from a blank with eight. No cell was tested for whether bonds still join the silica to the hafnia.", "check_against_measurements": "At this dose the method failed its check. With La, Al and Y, mean shifts from the blank were 0.37 V off, where predicting no shift gives 0.29, though the three came out in the measured order. From the stack with no layer, which wasn't the check's zero, they were 0.20 V off. The measured values were interpolated or scaled from other doses, and the other elements and quantities are unchecked at this one. Measured with Al alone, in other stacks: +40 mV for each 10¹⁴/cm² (Suarez-Segovia et al., IEEE Electron Device Letters), and +0.12 V for 0.56 nm of its oxide (Zheng et al., IEEE Transactions on Electron Devices, 2022). No measured shift was compared for Ho.", "limits": "There is no silicon channel, gate metal or fixed charge, and the layer was put at the interface by hand. The potentials have no explicit long-range electrostatics. PET-MAD's energies favour large dipoles more than r²SCAN's do, so it probably exaggerates differences between layers. The slab's free faces can set its gap. The melt's height is fixed by an assumed volume for each oxide, which the added thickness mostly repeats.", "note": "This is one small glass. Its step scatters from glass to glass by 0.6 to 1.2 V, depending on the layer, so only the mean of many is a prediction. A state's shares are as our DFT code divides it among the atoms, and another division would give other shares.", "caution": "Some of these results are doubtful; see the notes after them.", "zero_of_the_shifts": "The blank only adds HfO₂ to HfO₂, which should shift nothing, yet its vacuum step lies 0.41 ± 0.05 V from that of the stack with no layer, for an unknown cause. So the zero of these shifts is unsure by about that much, and those from the blank were mostly more negative than the measured ones. This layer's mean shift is negative from the blank and positive from the stack with no layer, so the calculation doesn't show which way it moves a threshold.", "threshold_shift_of_all_cells_V": {"mean": -0.282, "standard_error": 0.087, "cells": 128, "mean_from_the_stack_with_no_layer": 0.128}, "r2SCAN": {"vacuum_step_hafnia_less_silica_eV": -1.647, "slab_gap_eV": 4.283, "highest_filled_state_shares": {"Si": 0.01, "O": 0.95, "Hf": 0.01, "Ho": 0.03, "Al": 0.01}, "lowest_empty_state_shares": {"Si": 0.0, "O": 0.4, "Hf": 0.6, "Ho": 0.0, "Al": 0.0}, "threshold_shift_V": -0.603, "largest_force_left_eV_per_angstrom": 1.068, "dopants": {"Al": {"effective_coordination_number": 4.18, "oxygen_bond_angstrom": 1.805, "share_of_its_oxygens_on_Si": 0.5, "share_of_its_oxygens_on_Hf": 0.11}, "Ho": {"effective_coordination_number": 5.11, "oxygen_bond_angstrom": 2.23, "share_of_its_oxygens_on_Si": 0.4, "share_of_its_oxygens_on_Hf": 0.36}}, "Si_O_Si_bridges": 42, "oxygens_on_one_Si": 12, "O_O_bonds": 0}, "structure_from_the_learned_potentials": {"cell_angstrom": [10.5, 10.5, 30.0], "elements": "Si O O O O Si Si O O O Si O Si O O Si Si O Si Si O O O O O O O Si O O Si O O O O O O O Si O Si Si O O Si O Si O O O O Si O O O O Si O O O Si O O Si O O Si O O Si Si Si O Hf Hf O O O O O O O O Hf O Hf O O O O O Hf O Hf O Hf O O O O O Hf Hf O O Hf Hf O O O O O Hf Hf O O O O Hf Hf O O O O Hf Hf O O O O Hf Hf O O Hf Hf O Hf Hf O O O Hf O Ho O Al O O O Ho O Al O Al O Al O Ho Ho Ho Al O O O O O Ho O O O Al O O", "tags": "000001011011011100101010101100101100001101100101011011011110000110100100221222121111112221212121122121112212111222111122122112111222222112212211111111111111111111111111111111", "positions_angstrom": [[2.89, 8.423, 5.903], [7.888, 6.806, 6.251], [8.286, 2.009, 7.23], [9.665, 8.575, 5.755], [4.387, 8.602, 5.328], [6.135, 0.394, 13.96], [6.776, 9.222, 8.784], [4.311, 3.463, 10.06], [0.968, 6.578, 14.999], [8.072, 8.752, 7.921], [0.742, 0.567, 13.016], [0.468, 5.149, 10.019], [1.938, 3.24, 6.97], [6.611, 10.273, 9.922], [1.054, 2.194, 13.22], [9.366, 5.466, 9.986], [1.843, 8.073, 8.444], [3.144, 2.26, 6.49], [8.506, 7.127, 12.301], [1.388, 6.0, 6.445], [6.311, 2.126, 10.631], [4.971, 0.527, 5.738], [2.107, 10.26, 13.358], [1.742, 9.541, 5.546], [8.396, 4.404, 10.673], [8.966, 5.626, 8.439], [9.16, 6.871, 10.821], [0.74, 3.394, 12.192], [0.643, 9.047, 7.903], [0.4, 2.81, 6.666], [10.154, 1.299, 10.377], [2.182, 4.626, 6.207], [3.526, 9.042, 15.203], [8.665, 0.874, 10.725], [7.006, 9.18, 5.493], [5.868, 2.868, 6.182], [1.496, 6.551, 7.976], [10.315, 5.756, 6.147], [3.19, 0.001, 14.537], [6.334, 7.812, 9.563], [8.16, 8.385, 6.326], [7.119, 0.811, 11.02], [6.835, 0.341, 12.515], [10.125, 0.452, 6.275], [8.85, 5.644, 6.816], [2.138, 3.701, 11.345], [0.329, 9.528, 6.365], [2.12, 8.191, 10.011], [4.987, 1.571, 8.242], [10.356, 2.78, 10.979], [7.073, 7.952, 12.074], [9.874, 1.693, 7.247], [0.536, 0.346, 11.377], [6.647, 1.732, 14.78], [2.157, 7.042, 5.468], [4.368, 7.721, 11.403], [5.923, 7.32, 11.032], [2.045, 6.893, 12.361], [10.144, 0.224, 14.134], [5.635, 9.435, 7.658], [4.702, 1.822, 6.649], [6.578, 3.609, 8.544], [3.113, 8.473, 7.52], [2.866, 7.169, 11.026], [3.417, 1.09, 18.974], [1.97, 3.516, 8.555], [1.951, 4.502, 9.87], [10.328, 1.296, 8.732], [8.047, 4.34, 6.352], [5.49, 2.694, 9.342], [7.188, 3.207, 7.074], [5.518, 9.542, 6.044], [3.544, 2.152, 22.845], [0.043, 0.681, 24.238], [1.996, 7.566, 19.17], [7.039, 2.151, 22.849], [5.288, 4.638, 24.614], [5.294, 7.08, 24.665], [5.311, 8.824, 20.955], [5.295, 9.888, 24.611], [8.93, 9.956, 16.62], [5.375, 6.08, 20.816], [8.796, 8.783, 20.974], [3.547, 10.198, 20.536], [4.988, 2.309, 17.035], [0.024, 4.783, 20.616], [0.04, 4.679, 22.658], [0.038, 7.402, 22.852], [0.048, 9.93, 22.653], [5.272, 0.842, 20.657], [1.796, 9.885, 24.609], [5.312, 7.552, 19.197], [3.54, 4.68, 22.659], [3.615, 4.966, 20.532], [0.041, 2.154, 22.851], [7.025, 4.917, 20.522], [1.813, 8.779, 20.977], [3.541, 7.4, 22.855], [8.789, 4.639, 24.613], [9.006, 6.051, 20.281], [7.046, 7.398, 22.846], [1.8, 2.258, 19.432], [8.673, 7.635, 19.034], [1.615, 6.014, 20.421], [1.795, 1.827, 24.661], [3.544, 0.681, 24.236], [5.132, 2.282, 19.099], [8.787, 7.083, 24.672], [8.934, 6.849, 17.141], [6.984, 1.1, 18.862], [8.762, 3.529, 20.984], [3.547, 9.925, 22.654], [7.042, 5.932, 24.242], [8.79, 3.269, 23.14], [5.343, 3.56, 20.886], [7.09, 8.897, 19.01], [3.552, 8.864, 19.013], [2.291, 3.834, 16.43], [7.04, 0.683, 24.24], [8.791, 8.518, 23.137], [0.241, 0.986, 18.705], [1.789, 4.635, 24.613], [8.795, 9.892, 24.605], [5.496, 7.73, 17.224], [8.85, 2.258, 19.132], [1.791, 8.516, 23.137], [0.068, 8.51, 19.045], [8.872, 0.774, 20.547], [1.719, 0.807, 20.829], [5.289, 1.832, 24.668], [5.29, 3.271, 23.14], [5.294, 8.517, 23.138], [1.785, 7.077, 24.667], [7.042, 9.928, 22.656], [0.036, 5.931, 24.243], [7.028, 10.223, 20.531], [1.774, 3.523, 21.051], [1.792, 3.269, 23.138], [3.538, 5.93, 24.245], [8.755, 2.294, 17.081], [8.789, 1.831, 24.667], [7.042, 4.676, 22.658], [0.056, 10.038, 20.481], [1.01, 9.17, 16.058], [7.16, 0.65, 16.71], [1.786, 6.872, 17.289], [6.0, 3.418, 14.574], [3.678, 6.332, 19.052], [0.275, 4.73, 12.919], [6.984, 6.235, 18.875], [4.298, 4.153, 12.067], [8.034, 5.802, 13.076], [2.169, 5.517, 16.14], [6.551, 4.774, 15.536], [2.222, 7.906, 15.777], [6.296, 3.632, 12.843], [0.647, 6.402, 13.274], [9.755, 7.644, 13.234], [5.305, 7.573, 15.275], [9.68, 8.238, 15.534], [0.146, 0.718, 16.325], [7.291, 4.713, 11.947], [5.902, 5.701, 11.296], [3.46, 3.573, 19.114], [6.478, 9.65, 14.942], [4.239, 3.375, 14.413], [3.029, 5.73, 10.205], [7.787, 4.896, 17.165], [4.533, 0.501, 13.767], [0.054, 3.555, 19.033], [2.672, 1.135, 15.604], [3.56, 2.704, 15.933], [3.439, 6.496, 15.392], [7.147, 3.641, 18.916]]}, "structure_after_r2SCAN": {"cell_angstrom": [10.5, 10.5, 30.0], "elements": "Si O O O O Si Si O O O Si O Si O O Si Si O Si Si O O O O O O O Si O O Si O O O O O O O Si O Si Si O O Si O Si O O O O Si O O O O Si O O O Si O O Si O O Si O O Si Si Si O Hf Hf O O O O O O O O Hf O Hf O O O O O Hf O Hf O Hf O O O O O Hf Hf O O Hf Hf O O O O O Hf Hf O O O O Hf Hf O O O O Hf Hf O O O O Hf Hf O O Hf Hf O Hf Hf O O O Hf O Ho O Al O O O Ho O Al O Al O Al O Ho Ho Ho Al O O O O O Ho O O O Al O O", "tags": "000001011011011100101010101100101100001101100101011011011110000110100100221222121111112221212121122121112212111222111122122112111222222112212211111111111111111111111111111111", "positions_angstrom": [[2.89, 8.423, 5.903], [7.888, 6.806, 6.251], [8.286, 2.009, 7.23], [9.665, 8.575, 5.755], [4.387, 8.602, 5.328], [6.251, 0.502, 13.852], [6.776, 9.222, 8.784], [4.181, 3.599, 9.841], [1.016, 6.714, 14.843], [8.072, 8.752, 7.921], [0.651, 0.622, 12.911], [0.655, 5.243, 10.016], [1.938, 3.24, 6.97], [6.913, 10.386, 9.821], [1.0, 2.222, 13.146], [9.538, 5.493, 9.946], [1.843, 8.073, 8.444], [3.144, 2.26, 6.49], [8.639, 7.22, 12.162], [1.388, 6.0, 6.445], [5.958, 2.149, 10.633], [4.971, 0.527, 5.738], [2.093, 10.399, 13.147], [1.742, 9.541, 5.546], [8.637, 4.434, 10.746], [8.966, 5.626, 8.439], [9.21, 6.948, 10.666], [0.905, 3.478, 12.132], [0.643, 9.047, 7.903], [0.4, 2.81, 6.666], [10.029, 1.495, 10.328], [2.182, 4.626, 6.207], [3.652, 9.111, 14.874], [8.462, 1.732, 10.6], [7.006, 9.18, 5.493], [5.868, 2.868, 6.182], [1.496, 6.551, 7.976], [10.315, 5.756, 6.147], [3.274, 0.085, 14.268], [6.301, 7.873, 9.59], [8.16, 8.385, 6.326], [7.067, 1.03, 10.926], [6.965, 0.48, 12.397], [10.125, 0.452, 6.275], [8.85, 5.644, 6.816], [2.357, 3.838, 11.418], [0.329, 9.528, 6.365], [2.231, 8.263, 9.99], [4.987, 1.571, 8.242], [10.742, 2.86, 10.794], [7.156, 7.978, 12.054], [9.874, 1.693, 7.247], [0.098, 0.352, 11.38], [6.697, 1.798, 14.742], [2.157, 7.042, 5.468], [4.48, 7.703, 11.494], [6.006, 7.291, 11.052], [2.133, 6.984, 12.319], [10.113, 0.255, 14.081], [5.635, 9.435, 7.658], [4.702, 1.822, 6.649], [6.578, 3.609, 8.544], [3.113, 8.473, 7.52], [2.97, 7.22, 11.001], [3.783, 1.792, 18.368], [1.97, 3.516, 8.555], [2.176, 4.529, 9.853], [10.328, 1.296, 8.732], [8.047, 4.34, 6.352], [5.368, 2.785, 9.242], [7.188, 3.207, 7.074], [5.518, 9.542, 6.044], [3.905, 2.883, 22.303], [0.404, 1.412, 23.696], [2.318, 8.216, 18.75], [7.4, 2.882, 22.308], [5.65, 5.37, 24.073], [5.656, 7.811, 24.124], [5.679, 9.542, 20.434], [5.656, 10.619, 24.069], [9.318, 9.962, 16.744], [5.694, 6.779, 20.341], [9.056, 9.564, 20.36], [3.872, 10.907, 19.983], [5.189, 3.077, 16.42], [0.368, 5.494, 20.054], [0.402, 5.41, 22.116], [0.399, 8.134, 22.311], [0.41, 10.662, 22.112], [5.567, 1.577, 20.15], [2.157, 10.617, 24.067], [5.644, 8.21, 18.756], [3.902, 5.411, 22.118], [3.949, 5.67, 20.025], [0.403, 2.885, 22.31], [7.437, 5.63, 20.023], [2.206, 9.512, 20.477], [3.903, 8.132, 22.314], [9.151, 5.37, 24.072], [9.607, 6.864, 19.551], [7.407, 8.13, 22.305], [2.159, 3.007, 18.84], [9.049, 8.546, 18.326], [2.035, 6.718, 20.046], [2.157, 2.558, 24.12], [3.906, 1.412, 23.694], [5.447, 2.983, 18.564], [9.149, 7.814, 24.131], [9.129, 7.356, 16.643], [7.227, 1.887, 18.354], [9.101, 4.32, 20.468], [3.909, 10.656, 22.113], [7.403, 6.664, 23.7], [9.151, 4.0, 22.598], [5.772, 4.27, 20.288], [7.258, 9.757, 18.329], [3.896, 9.536, 18.463], [2.287, 3.93, 16.288], [7.402, 1.414, 23.699], [9.152, 9.25, 22.596], [0.706, 1.577, 18.25], [2.15, 5.366, 24.072], [9.157, 10.623, 24.064], [5.969, 7.728, 16.712], [9.163, 2.952, 18.457], [2.152, 9.248, 22.596], [0.501, 9.238, 18.613], [9.204, 1.541, 19.922], [2.126, 1.549, 20.293], [5.651, 2.563, 24.126], [5.652, 4.002, 22.598], [5.656, 9.248, 22.597], [2.147, 7.809, 24.126], [7.403, 10.66, 22.115], [0.398, 6.662, 23.702], [7.344, 10.961, 19.996], [2.152, 4.221, 20.49], [2.154, 4.0, 22.596], [3.9, 6.662, 23.703], [9.172, 2.224, 16.597], [9.151, 2.563, 24.125], [7.404, 5.408, 22.117], [0.435, 10.792, 19.966], [1.269, 9.358, 15.741], [7.553, 0.626, 16.511], [1.861, 7.075, 17.106], [5.976, 3.546, 14.646], [4.024, 7.034, 18.561], [0.371, 4.772, 12.882], [7.418, 7.153, 18.671], [4.611, 3.993, 11.955], [8.291, 5.921, 13.038], [2.162, 5.658, 16.014], [6.356, 5.312, 15.039], [2.349, 7.997, 15.501], [6.545, 3.608, 12.876], [0.716, 6.457, 13.132], [9.934, 7.81, 12.957], [5.337, 7.502, 14.794], [9.912, 8.608, 15.063], [0.49, 0.902, 16.159], [7.535, 4.728, 12.034], [6.096, 5.673, 11.305], [3.827, 4.3, 18.578], [6.692, 9.728, 14.751], [4.226, 3.511, 14.047], [3.162, 5.849, 10.124], [7.461, 6.016, 16.717], [4.645, 0.574, 13.531], [0.378, 4.186, 18.49], [2.828, 1.267, 15.347], [3.57, 2.925, 15.579], [3.486, 6.559, 15.246], [7.599, 4.455, 18.279]]}, "notes_on_the_results": {"known_limit": "Where our DFT code holds a lanthanide's 4f shell in the core, it uses pslibrary's PAW files with an added f projector. That projector was set by agreement with VASP, so a repeat in VASP isn't wholly independent. "}, "run_times": ["melt and quench of 2 cells with the learned potential PET-MAD, 64 runs (174 atoms): 2,247 to 5,195 s each on 4 vCPUs (AMD EPYC, Intel Xeon).", "r²SCAN relaxation in our DFT code, 128 runs (174 atoms): 154 to 872 s each on 16 vCPUs (AMD EPYC, Intel Xeon).", "HSE06 single point in our DFT code, 4 runs (174 atoms): 819 to 1,365 s each on 16 vCPUs (AMD EPYC, Intel Xeon)."]}